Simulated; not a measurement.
{"formula": "Fr2MnBr6", "space_group": "Fm-3m", "property": "effective masses", "method": {"name": "r²SCAN+U+rVV10 without spin–orbit coupling or phonons, as the bare bands' conductivity masses, averaged over each edge's carriers at 300 K", "program": "The DFT code and BoltzTraP2 26.3.1", "known_error": "We have no test on magnets, whose masses depend strongly on the functional and the U."}, "notes": ["The distance to the next band is the least at one k-point, among the states within 0.1 eV of the edge.", "The masses are averaged over magnetic domains.", "Spin–orbit coupling on its heavy atoms can change the masses markedly.", "Spin–orbit coupling splits a degenerate valence top, and in our tests on nine cubic crystals made the holes' density-of-states mass 1.8 times lighter.", "The moments are held in their order, which a real crystal may have lost at 300 K. Another order, even of nearly the same energy, can halve or double a heavy mass.", "These masses can depend strongly on the U, and with the same U two codes differed by a quarter in one of our tests. Real carriers in such a crystal may hop as small polarons, which are left out.", "The remaining notes are on the crystal's structure and ground state.", "Nearly all the compounds of Fr from which the hull is built are copies of like elements' compounds, so a missing competing phase is likelier than usual.", "In our tests on five chlorides and bromides, the gap in r²SCAN with a U was up to 1.5 eV too narrow.", "r²SCAN+U+rVV10 can choose the wrong magnetic order, or give one to a crystal that really has none."], "caution": "Some of these results are doubtful; see the notes after them.", "values": {"electron_mass_mₑ": 1.9, "electron_density_of_states_mass_mₑ": 5.1, "effective_density_of_conduction_states_at_300_K_per_cm3": 2.9e+20, "distance_to_the_next_conduction_band_of_its_spin_eV": 0.18, "hole_mass_mₑ": 1.8, "hole_density_of_states_mass_mₑ": 7.2, "effective_density_of_valence_states_at_300_K_per_cm3": 4.8e+20, "distance_to_the_next_valence_band_of_its_spin_eV": 0.0}, "structure": {"cell": {"a": 10.704}, "sites": [["Fr", "8c", 0.25, 0.25, 0.25], ["Mn", "4a", 0, 0, 0], ["Br", "24e", 0.2326, 0, 0]], "relaxed_in": "r²SCAN+U+rVV10 (U = 1.7 eV on Mn)", "starting_structure": "a guess, made by putting other elements into another crystal's structure, with its cell estimated from like compounds, by learned potentials and a fit to DFT's volumes"}, "ground_state": {"method": "r²SCAN+U+rVV10", "program": "dft", "energy_above_hull_meV_per_atom": 34, "magnetic_order": "antiferromagnetic"}, "notes_on_the_results": {"notes": ["Three bands of one spin meet at the valence top, to within 5 meV.", "The gap of these bands, 0.58 eV, is well under HSE06's, 1.31, but HSE06 can overstate the gaps of such compounds, so either may be the nearer.", "The real crystal may be a metal, without these band edges.", "The magnetic cell is twice as large as the crystal's primitive cell. That folds the bands, so the next band can be the same one, brought from another wavevector."]}, "run_times": {"this_property": ["r²SCAN+U+rVV10 single point with band energies, 6 runs (18 atoms, 64 k-points, spin-polarised): from 35 s (bands at 16 k-points) to 3.4 min (bands at 265 k-points) on 16 vCPUs, summing to 9.2 min.", "BoltzTraP2, band interpolation and Boltzmann transport (18 atoms, 26 bands, 621 irreducible k-points): 24 s on 4 vCPUs (AMD EPYC).", "Together these used 2.5 vCPU-hours."]}}